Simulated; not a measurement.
{"formula": "LiAuBr2", "space_group": "R-3m", "property": "relaxed structure and formation energy", "method": {"name": "r²SCAN+rVV10", "program": "our DFT code"}, "notes": ["A learned potential took the relaxation's first steps, and DFT finished it. No distortion of lower symmetry was looked for, except any that an order of spins or orbitals brings, so the crystal may be unstable against one.", "The values with spin–orbit coupling rest on a further run, with no atom moved. All the others leave it out. In our tests on six compounds, our DFT code and VASP differed by 0.01 eV per atom on average in the coupling's effect on the formation energy.", "The hull is built from a list of measured and predicted phases of these elements, in the same method. Most of those were relaxed by a learned potential and then loosely by DFT, which in a few left the potential's cell as it was.", "In our tests the cohesive energies of 22 transition metals missed by 0.4 eV per atom on average, and a compound carries its elements' errors in proportion.", "The formation energy is relative to bcc Li, fcc Au and solid Br₂.", "Our list of phases has no other structure of this formula, so none was compared.", "In our tests on compounds of Rh, Ir, Pd, Pt or Au with oxygen or a halogen, the gap in r²SCAN+rVV10 was typically 30 to 50% narrower than HSE06's, which may itself be too wide.", "With spin–orbit coupling a gap in r²SCAN+rVV10 is usually too narrow, so it needn't be nearer the real one than the gap without."], "structure": {"cell": {"a": 3.886, "c": 23.036}, "sites": [["Li", "3a", 0, 0, 0], ["Au", "3b", 0, 0, 0.5], ["Br", "6c", 0, 0, 0.3955]], "relaxed_in": "r²SCAN+rVV10", "before_relaxation": {"source": "a calculated one from the Alexandria database", "space_group": "R-3m", "cell": {"a": 4.092, "c": 23.011}, "sites": [["Li", "3a", 0, 0, 0], ["Au", "3b", 0, 0, 0.5], ["Br", "6c", 0, 0, 0.3943]]}}, "values": {"formation_energy_eV_per_atom": -0.854, "energy_above_hull_meV_per_atom": 85, "cohesive_energy_eV_per_atom": 2.95, "band_gap_eV": 2.77, "gap_is_direct": false, "least_direct_gap_eV": 3.0, "density_g_per_cm3": 6.01, "volume_Å3_per_atom": 25.11, "magnetic_order": "none", "formation_energy_with_spin_orbit_eV_per_atom": -0.833, "band_gap_with_spin_orbit_eV": 2.52, "least_direct_gap_with_spin_orbit_eV": 2.72, "dimensions_of_bonding": 3, "is_polar": false, "nearest_neighbours_Å": {"Au–Br": 2.41, "Li–Br": 2.66}, "neighbours": {"Li": "6 Br at 2.66 Å [LiBr₆ octahedron, angles 86 to 94°]", "Au": "2 Br at 2.41 Å (180° apart)", "Br": "1 Au at 2.41 Å and 3 Li at 2.66 Å"}, "shortest_distances_of_other_pairs_Å": {"Li–Li": 3.89, "Au–Au": 3.89}, "lowest_mixture_of_other_formulas": [{"formula": "LiAuBr4", "space_group": "P2_1/c", "share_of_atoms": 0.5, "formation_energy_eV_per_atom": -0.721, "structure_is_from": "OQMD"}, {"formula": "LiBr", "space_group": "Fm-3m", "share_of_atoms": 0.333, "formation_energy_eV_per_atom": -1.736, "structure_is_from": "the Materials Project"}, {"formula": "Au", "share_of_atoms": 0.167}], "energy_above_that_mixture_meV_per_atom": 85}, "notes_on_the_results": {"notes": ["Through its 6 Br, Li shares edges with 6 Li. That count leaves out Au.", "No moments survive from a start with parallel spins.", "The band gap is indirect, from a point near k = (0, 0.1, 1.17) to Γ. The least direct gap lies at Γ. Here k is in the reciprocal axes of the conventional cell."], "on_the_method": {"known_error": "On compounds with a large volume per atom in our tests, it missed measured formation enthalpies by 0.06 eV per atom and volumes by 1.7% on average. Its competing phases and elements may have used any of our builds. Put on one zero, their energies agreed within 0.13 meV per atom in nine of ten, but about one magnetic run in fifty ended in another state."}}, "run_times": {"relaxation_and_ground_state": ["The learned potential PET-MAD, first guess at the structure, which DFT may not use (4 atoms): 13 s on 4 vCPUs (AMD EPYC).", "Our DFT code, r²SCAN+rVV10 single point, 3 runs (4 atoms): from 4 s (64 k-points) to 8 s (100 k-points, spin-polarised) on 4 vCPUs (Intel Xeon), summing to 19 s.", "Our DFT code, r²SCAN+rVV10 relaxation (4 atoms, 100 k-points, 5 steps): 6 s on 4 vCPUs (Intel Xeon).", "Our DFT code, r²SCAN+rVV10 single point with band energies, 3 runs (4 atoms, 100 k-points): from 5 s (bands at 12 k-points) to 8 s (bands at 81 k-points) on 4 vCPUs (Intel Xeon), summing to 20 s.", "Our DFT code, r²SCAN+rVV10+SOC single point with band energies (4 atoms, 64 k-points, bands at 10 k-points): 7 s on 4 vCPUs (Intel Xeon).", "Our DFT code, r²SCAN+rVV10+SOC single point with band energies (4 atoms, 64 k-points, with a search for the band edges over many further k-points): 4 s on 16 vCPUs (Intel Xeon).", "Together these used 5.4 vCPU-minutes."]}}